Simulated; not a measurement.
{"material": "amorphous SiO₂/largely crystalline HfO₂ with an oxide layer of 50% La and 50% Zr", "family": "dipole layers between amorphous silica and largely crystalline hafnia", "design": {"dopant": "Zr", "codopant": "La", "share": 50}, "added_cations_1e14_per_cm2": {"La": 3.63, "Zr": 3.63}, "method": "Learned potentials made this structure. NEP89 quenched the two films, and PET-MAD relaxed them, and then, with every mass set to 25 u, melted the middle of the stack at 5000 K, held it at 3200 K for 4.5 ps, cooled it to 1400 K in 9 ps and then to 100 K, and relaxed it. r²SCAN at 500 eV (PAW, Γ point, dipole correction) then relaxed it for up to 12 steps, towards 0.12 eV/Å. Atoms tagged 0 stayed where the potentials put them, and those tagged 2 moved as one body. The undoped stacks' and crystalline oxides' values were calculated beforehand in the DFT code, with the same PAW files. A threshold shift is the vacuum step of a blank, which is the same stack with a layer of HfO₂, less this stack's.", "check_against_measurements": "This method missed its check: for six elements, differences between mean shifts were 0.32 V off, where 0.25 was allowed and predicting no change gives 0.44. That supports a large change's direction, and not its size. The other quantities are unchecked. No measured shift was compared for Zr.", "limits": "There is no silicon channel, gate metal or fixed charge, and the layer was put at the interface by hand. The potentials have no explicit long-range electrostatics. PET-MAD's energies favour large dipoles more than r²SCAN's do, so it probably exaggerates differences between layers. The slab's free faces can set its gap. The melt's height is fixed by an assumed volume for each oxide, which the added thickness mostly repeats.", "note": "This is one small glass. Its step scatters from glass to glass by 0.6 to 1.2 V, depending on the layer, so only the mean of many is a prediction. A state's shares are as the DFT code divides it among the atoms, and another division would give other shares.", "zero_of_the_shifts": "The blank only adds HfO₂ to HfO₂, which should shift nothing, yet its vacuum step lies 0.26 ± 0.05 V from that of the stack with no layer, for an unknown cause. So the zero of these shifts is unsure by about that much, and those from the blank were mostly more negative than the measured ones.", "threshold_shift_of_all_cells_V": {"mean": -0.437, "standard_error": 0.067, "cells": 128, "mean_from_the_stack_with_no_layer": -0.173}, "r2SCAN": {"vacuum_step_hafnia_less_silica_eV": -0.906, "slab_gap_eV": 4.109, "highest_filled_state_shares": {"O": 0.94, "Si": 0.01, "Hf": 0.01, "La": 0.02, "Zr": 0.02}, "lowest_empty_state_shares": {"O": 0.5, "Si": 0.01, "Hf": 0.37, "La": 0.03, "Zr": 0.08}, "threshold_shift_V": 0.132, "largest_force_left_eV_per_angstrom": 0.079, "dopants": {"La": {"effective_coordination_number": 5.98, "oxygen_bond_angstrom": 2.467, "share_of_its_oxygens_on_Si": 0.57, "share_of_its_oxygens_on_Hf": 0.43}, "Zr": {"effective_coordination_number": 5.38, "oxygen_bond_angstrom": 2.105, "share_of_its_oxygens_on_Si": 0.5, "share_of_its_oxygens_on_Hf": 0.4}}, "Si_O_Si_bridges": 39, "oxygens_on_one_Si": 18, "O_O_bonds": 0}, "structure_from_the_learned_potentials": {"cell_angstrom": [10.5, 10.5, 29.0], "elements": "O O O O O O Si O O O O Si O Si O O O O O O Si Si O O O Si O O Si Si O O Si O O O Si Si O O O Si O Si O Si O O O O O Si Si Si O O Si Si O Si O Si O Si O O O Si O O O Si O O O Hf O O O Hf Hf Hf O O O Hf Hf O O O O O O O O O O O Hf O O Hf O Hf O Hf O O Hf Hf O O Hf O O Hf Hf Hf O O O O O Hf Hf Hf O O O O O O Hf O O O Hf Hf O O Hf Hf O O La Zr Zr O O O O O O O O O La O O O Zr La O Zr O La", "tags": "1000110101101101010001000110101111010011010010111001100011011011001000101211222212112122121222211111122121122121211221122221211112122112111222121111111111111111111111", "positions_angstrom": [[0.622, 5.214, 12.64], [0.661, 9.747, 7.977], [6.392, 0.08, 5.713], [7.056, 6.276, 7.602], [6.928, 1.141, 14.406], [6.632, 4.427, 9.549], [3.548, 4.322, 8.224], [0.256, 10.063, 12.462], [1.014, 5.761, 5.354], [2.005, 9.084, 10.376], [5.764, 6.994, 12.69], [2.032, 4.522, 5.653], [7.555, 8.979, 12.617], [7.461, 8.964, 9.475], [0.21, 8.219, 5.859], [8.624, 2.151, 9.263], [8.786, 9.761, 6.702], [3.643, 5.243, 9.52], [6.623, 9.384, 8.127], [3.448, 2.837, 8.872], [7.683, 5.137, 8.533], [6.12, 8.402, 12.04], [4.848, 4.446, 7.255], [6.923, 8.059, 5.777], [3.56, 4.6, 5.002], [9.876, 6.834, 9.218], [5.054, 4.371, 11.649], [0.083, 6.417, 7.766], [1.573, 10.191, 9.289], [8.781, 2.547, 7.727], [5.917, 9.45, 15.402], [2.984, 2.72, 13.975], [2.669, 9.871, 16.022], [2.735, 9.474, 14.413], [0.452, 0.403, 5.599], [0.694, 2.226, 12.525], [10.4, 6.648, 6.156], [6.131, 1.59, 6.28], [0.502, 6.74, 10.386], [2.891, 6.098, 11.728], [1.228, 3.154, 5.204], [2.326, 2.419, 12.558], [7.602, 1.926, 6.839], [0.953, 1.858, 6.166], [8.937, 8.215, 9.235], [5.069, 4.354, 5.648], [8.782, 5.712, 9.574], [6.44, 8.168, 10.426], [6.604, 2.248, 10.982], [2.431, 1.623, 6.775], [10.278, 2.245, 7.22], [0.062, 0.952, 11.67], [7.929, 1.424, 10.521], [3.51, 1.493, 7.967], [5.62, 2.829, 5.328], [5.017, 1.381, 7.433], [7.302, 10.303, 15.259], [6.525, 3.905, 11.093], [8.871, 6.285, 5.669], [3.59, 4.785, 11.079], [0.685, 0.806, 10.149], [7.275, 6.494, 6.011], [7.566, 4.366, 12.218], [1.269, 6.396, 11.796], [2.263, 4.556, 7.265], [8.531, 4.134, 7.595], [7.732, 10.393, 10.172], [10.399, 9.663, 6.532], [6.222, 5.468, 5.256], [3.064, 0.186, 8.776], [2.663, 3.501, 11.398], [7.186, 9.444, 6.592], [5.022, 2.861, 15.697], [4.092, 10.271, 23.986], [6.409, 3.885, 17.88], [9.385, 7.996, 19.805], [9.328, 2.624, 21.985], [7.588, 7.831, 23.941], [7.594, 10.274, 23.989], [5.84, 3.872, 23.569], [5.806, 2.696, 19.677], [7.591, 1.214, 22.464], [9.3, 1.318, 18.471], [7.513, 1.414, 20.287], [4.09, 2.578, 23.936], [0.454, 0.174, 18.386], [4.094, 6.458, 22.463], [9.341, 0.094, 22.175], [4.071, 7.16, 20.244], [4.089, 5.022, 23.994], [0.844, 9.095, 19.605], [2.334, 2.618, 21.983], [0.595, 5.018, 23.998], [9.336, 7.872, 21.983], [5.843, 0.095, 22.171], [5.974, 6.598, 18.324], [7.699, 0.599, 16.629], [9.28, 6.617, 18.278], [2.359, 2.521, 19.857], [7.652, 6.639, 20.305], [9.201, 4.042, 18.156], [5.844, 9.123, 23.561], [5.837, 2.622, 21.981], [5.416, 7.876, 16.671], [7.59, 5.023, 23.998], [9.383, 2.813, 19.833], [1.834, 6.602, 18.027], [0.585, 2.576, 23.939], [9.338, 3.873, 23.573], [7.604, 5.286, 18.647], [5.843, 5.342, 22.179], [3.835, 3.379, 18.655], [7.591, 6.462, 22.469], [7.278, 7.069, 16.122], [0.191, 8.129, 15.047], [2.345, 9.12, 23.561], [0.595, 6.456, 22.466], [7.518, 0.078, 18.655], [4.51, 6.505, 15.527], [2.35, 7.867, 21.977], [7.584, 2.58, 23.941], [4.098, 7.829, 23.934], [9.343, 5.346, 22.186], [2.142, 7.547, 19.74], [4.091, 1.209, 22.461], [0.504, 5.054, 17.846], [0.511, 6.629, 20.379], [9.25, 9.194, 18.023], [0.596, 1.353, 20.318], [0.6, 7.826, 23.933], [7.721, 9.15, 20.132], [2.343, 5.34, 22.176], [9.342, 9.125, 23.566], [0.792, 3.856, 19.589], [7.837, 3.847, 15.285], [0.593, 10.267, 23.992], [6.831, 2.558, 16.377], [5.997, 7.884, 19.857], [5.904, 9.195, 18.334], [2.339, 0.092, 22.172], [0.59, 1.208, 22.466], [2.341, 3.872, 23.569], [1.953, 1.592, 18.117], [5.844, 7.871, 21.977], [2.096, 6.796, 15.344], [2.584, 9.353, 12.268], [9.445, 8.448, 13.359], [4.726, 9.334, 12.258], [8.578, 9.34, 15.019], [4.133, 1.584, 20.4], [6.031, 1.436, 18.203], [8.788, 6.637, 13.783], [7.563, 3.937, 20.136], [3.41, 8.62, 16.771], [2.87, 0.896, 12.172], [9.024, 1.496, 11.715], [6.396, 5.662, 14.255], [1.841, 4.12, 16.618], [10.383, 5.836, 16.075], [3.468, 0.783, 16.078], [9.226, 7.569, 16.304], [4.649, 0.916, 13.977], [1.205, 10.014, 16.683], [3.262, 2.75, 16.793], [1.269, 7.729, 12.733], [9.437, 4.143, 13.567]]}, "structure_after_r2SCAN": {"cell_angstrom": [10.5, 10.5, 29.0], "elements": "O O O O O O Si O O O O Si O Si O O O O O O Si Si O O O Si O O Si Si O O Si O O O Si Si O O O Si O Si O Si O O O O O Si Si Si O O Si Si O Si O Si O Si O O O Si O O O Si O O O Hf O O O Hf Hf Hf O O O Hf Hf O O O O O O O O O O O Hf O O Hf O Hf O Hf O O Hf Hf O O Hf O O Hf Hf Hf O O O O O Hf Hf Hf O O O O O O Hf O O O Hf Hf O O Hf Hf O O La Zr Zr O O O O O O O O O La O O O Zr La O Zr O La", "tags": "1000110101101101010001000110101111010011010010111001100011011011001000101211222212112122121222211111122121122121211221122221211112122112111222121111111111111111111111", "positions_angstrom": [[0.913, 5.332, 12.852], [0.661, 9.747, 7.977], [6.392, 0.08, 5.713], [7.056, 6.276, 7.602], [6.983, 1.11, 14.121], [6.628, 4.416, 9.527], [3.548, 4.322, 8.224], [0.348, 10.146, 12.417], [1.014, 5.761, 5.354], [1.96, 9.057, 10.306], [5.768, 7.056, 12.669], [2.032, 4.522, 5.653], [7.602, 9.015, 12.494], [7.481, 8.952, 9.456], [0.21, 8.219, 5.859], [8.629, 2.159, 9.263], [8.786, 9.761, 6.702], [3.68, 5.255, 9.506], [6.623, 9.384, 8.127], [3.448, 2.837, 8.872], [7.683, 5.137, 8.533], [6.154, 8.427, 11.972], [4.848, 4.446, 7.255], [6.923, 8.059, 5.777], [3.56, 4.6, 5.002], [9.891, 6.813, 9.225], [5.117, 4.411, 11.657], [0.083, 6.417, 7.766], [1.567, 10.205, 9.262], [8.781, 2.547, 7.727], [5.931, 9.441, 15.125], [2.832, 2.731, 14.051], [2.709, 9.859, 15.849], [2.82, 9.475, 14.246], [0.452, 0.403, 5.599], [0.687, 2.325, 12.426], [10.4, 6.648, 6.156], [6.131, 1.59, 6.28], [0.502, 6.628, 10.409], [2.994, 6.203, 11.671], [1.228, 3.154, 5.204], [2.311, 2.477, 12.564], [7.602, 1.926, 6.839], [0.953, 1.858, 6.166], [8.975, 8.213, 9.248], [5.069, 4.354, 5.648], [8.775, 5.714, 9.574], [6.463, 8.118, 10.372], [6.603, 2.242, 10.967], [2.431, 1.623, 6.775], [10.278, 2.245, 7.22], [0.085, 1.017, 11.616], [7.929, 1.414, 10.507], [3.51, 1.493, 7.967], [5.62, 2.829, 5.328], [5.017, 1.381, 7.433], [7.328, 10.284, 14.997], [6.577, 3.897, 11.072], [8.871, 6.285, 5.669], [3.658, 4.846, 11.074], [0.705, 0.851, 10.1], [7.275, 6.494, 6.011], [7.631, 4.373, 12.165], [1.365, 6.437, 11.79], [2.263, 4.556, 7.265], [8.531, 4.134, 7.595], [7.721, 10.394, 10.127], [10.399, 9.663, 6.532], [6.222, 5.468, 5.256], [3.064, 0.186, 8.776], [2.727, 3.588, 11.457], [7.186, 9.444, 6.592], [5.059, 2.875, 15.399], [4.068, 10.323, 23.666], [6.34, 3.904, 17.612], [9.366, 8.025, 19.496], [9.304, 2.677, 21.664], [7.564, 7.883, 23.62], [7.57, 10.326, 23.669], [5.815, 3.924, 23.248], [5.746, 2.733, 19.367], [7.567, 1.266, 22.143], [9.263, 1.361, 18.152], [7.517, 1.458, 19.992], [4.066, 2.63, 23.616], [0.418, 0.216, 18.09], [4.07, 6.51, 22.142], [9.317, 0.146, 21.855], [4.039, 7.187, 19.932], [4.065, 5.074, 23.674], [0.841, 9.142, 19.302], [2.31, 2.67, 21.663], [0.57, 5.07, 23.678], [9.312, 7.924, 21.663], [5.819, 0.147, 21.851], [5.915, 6.608, 18.047], [7.67, 0.584, 16.369], [9.256, 6.621, 17.977], [2.332, 2.565, 19.506], [7.632, 6.677, 19.989], [9.14, 4.051, 17.88], [5.82, 9.176, 23.241], [5.813, 2.674, 21.66], [5.395, 7.87, 16.404], [7.565, 5.075, 23.678], [9.319, 2.827, 19.532], [1.71, 6.663, 17.687], [0.56, 2.628, 23.619], [9.314, 3.925, 23.253], [7.549, 5.305, 18.354], [5.819, 5.395, 21.858], [3.801, 3.397, 18.307], [7.567, 6.514, 22.148], [7.211, 7.014, 15.846], [0.223, 8.115, 14.908], [2.321, 9.172, 23.241], [0.571, 6.508, 22.146], [7.514, 0.083, 18.394], [4.443, 6.466, 15.331], [2.326, 7.919, 21.656], [7.56, 2.632, 23.621], [4.074, 7.881, 23.614], [9.319, 5.398, 21.866], [2.119, 7.595, 19.399], [4.067, 1.261, 22.141], [0.438, 5.064, 17.602], [0.497, 6.671, 20.052], [9.224, 9.228, 17.772], [0.575, 1.383, 19.991], [0.576, 7.878, 23.613], [7.697, 9.178, 19.869], [2.319, 5.392, 21.856], [9.318, 9.177, 23.246], [0.753, 3.895, 19.3], [7.821, 3.872, 15.152], [0.568, 10.319, 23.672], [6.82, 2.536, 16.172], [5.969, 7.912, 19.556], [5.913, 9.207, 18.028], [2.315, 0.144, 21.852], [0.566, 1.26, 22.146], [2.316, 3.924, 23.248], [1.865, 1.692, 17.756], [5.82, 7.923, 21.656], [2.069, 6.666, 15.128], [2.615, 9.41, 12.165], [9.521, 8.507, 13.19], [4.783, 9.404, 12.12], [8.62, 9.328, 14.847], [4.092, 1.61, 20.079], [6.028, 1.447, 17.936], [8.857, 6.701, 13.634], [7.504, 3.983, 19.853], [3.417, 8.619, 16.634], [2.887, 0.985, 12.122], [9.027, 1.45, 11.687], [6.246, 5.502, 14.091], [1.805, 4.216, 16.358], [10.24, 5.693, 15.762], [3.55, 0.749, 15.922], [9.177, 7.483, 16.004], [4.714, 0.871, 13.817], [1.222, 10.056, 16.419], [3.192, 2.77, 16.396], [1.294, 7.831, 12.606], [9.53, 4.352, 13.643]]}, "run_times": ["melt and quench of 2 cells with the learned potential PET-MAD, 64 runs (166 atoms): 2,901 to 5,282 s each on 4 vCPUs (AMD EPYC, Intel Xeon).", "r²SCAN relaxation, 128 runs (166 atoms): 140 to 1,942 s each on 16 vCPUs (AMD EPYC, Intel Xeon).", "HSE06 single point, 4 runs (166 atoms): 425 to 568 s each on 16 vCPUs (AMD EPYC)."]}